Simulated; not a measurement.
{"formula": "Ga5Bi", "space_group": "Cmmm", "property": "electric field gradients and quadrupole couplings", "method": {"name": "r²SCAN", "program": "dft", "known_error": "In our tests on 74 crystals, 83 quadrupole couplings of various elements lay typically 10% from the measured ones, and within 25% four times in five, though small ones can be far off."}, "notes": ["The gradients are for atoms at rest. Vzz is the tensor's principal value of largest size. A coupling is the size of eQVzz/h, for the isotope's tabulated quadrupole moment Q (Stone, IAEA, INDC(NDS)-0833, 2021, and for Bi arXiv:2503.19488). A site's number counts its element's sites in the structure's order. The gradients are calculated with harder PAW data than usual, which can change the gradients at elements other than Bi by about a tenth.", "Spin–orbit coupling is left out, which can move the gradients at and beside Bi. In our tests it moved some heavy elements' by next to nothing, and Bi's in Bi₂Se₃ by over half."], "caution": "Some of these results are doubtful; see the notes after them.", "structure": {"cell": {"a": 5.257, "b": 12.139, "c": 3.952}, "sites": [["Ga", "2a", 0, 0, 0], ["Ga", "4i", 0, 0.3006, 0], ["Ga", "4j", 0, 0.1537, 0.5], ["Bi", "2c", 0.5, 0, 0.5]], "relaxed_in": "r²SCAN", "starting_structure": "a calculated one from the Alexandria database"}, "values": {"sites": {"Ga1": {"Vzz_1e21_V_per_m2": 8.02, "asymmetry": 0.13, "isotope": "69Ga", "quadrupole_coupling_size_MHz": 33.2, "highest_NQR_line_MHz": 16.6}, "Ga2": {"Vzz_1e21_V_per_m2": 1.97, "asymmetry": 0.85, "isotope": "69Ga", "quadrupole_coupling_size_MHz": 8.16, "highest_NQR_line_MHz": 4.54}, "Ga3": {"Vzz_1e21_V_per_m2": 7.76, "asymmetry": 0.25, "isotope": "69Ga", "quadrupole_coupling_size_MHz": 32.1, "highest_NQR_line_MHz": 16.2}, "Bi": {"Vzz_1e21_V_per_m2": -10.7, "asymmetry": 0.86, "Vzz_axis": "along b", "isotope": "209Bi", "quadrupole_coupling_size_MHz": 110, "highest_NQR_line_MHz": 17.1}}}, "ground_state": {"method": "r²SCAN", "program": "dft", "energy_above_hull_meV_per_atom": 195, "magnetic_order": "none"}, "notes_on_the_results": {"notes": ["At Bi, a coarser mesh of k-points changes the gradient by 13%.", "By Löwdin's projections, Bi's p orbital along the axis of Vzz holds 0.97 electrons, and the two across it 0.93 each on average. These counts move charge from anions to cations, so they compare only between sites with like neighbours, and to about 0.03 electron. In our tests an imbalance of under 0.2 electron followed the gradient poorly.", "At Ga1, Ga2 and Ga3, a coarser mesh of k-points may change the gradient by up to a quarter, or by 0.04 × 10²¹ V/m² where it is small.", "Where the asymmetry is near 1, Vzz's sign and axis say little.", "The remaining notes are on the crystal's structure and ground state.", "The crystal's relaxation moved far from the starting structure."]}, "run_times": {"this_property": ["r²SCAN single point with electric field gradients (6 atoms, 3,200 k-points, 800 eV cutoff): 46 s on 16 vCPUs (AMD EPYC).", "r²SCAN single point with electric field gradients (6 atoms, 1,440 k-points, 800 eV cutoff): 80 s on 4 vCPUs (AMD EPYC).", "r²SCAN single point (6 atoms, 720 k-points): 19 s on 4 vCPUs (AMD EPYC).", "Together these used 19 vCPU-minutes."]}}